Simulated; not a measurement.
{"formula": "V5Ga2Si", "space_group": "I4/mcm", "property": "electric field gradients and quadrupole couplings", "method": {"name": "r²SCAN", "program": "dft", "known_error": "In our tests on 74 crystals, none a known magnet or with a U, 83 quadrupole couplings lay typically 10% from the measured ones, but small ones can be far off, and in four salts with nearly degenerate d orbitals Fe's Mössbauer splittings were mostly 1.6 to 3 times too large."}, "notes": ["The gradients are for atoms at rest. Vzz is the tensor's principal value of largest size. A coupling is the size of eQVzz/h, for the isotope's tabulated quadrupole moment Q (Stone, IAEA, INDC(NDS)-0833, 2021). A site's number counts its element's sites in the structure's order.", "The gradients are those of the magnetic state, whose order, uneven filling of the orbitals or slight distortion can give a site a gradient or an asymmetry that the structure's symmetry forbids. Where it makes a site's atoms differ, the largest is given. An NQR line leaves out the hyperfine field of that order, which would split it.", "The remaining notes are on the crystal's structure and ground state.", "r²SCAN's large moments on V made several metals' volumes over 5% too large in our tests."], "caution": "Some of these results are doubtful; see the notes after them.", "structure": {"cell": {"a": 6.371, "c": 10.885}, "sites": [["V", "4c", 0, 0, 0], ["V", "16l", 0.1641, 0.6641, 0.1609], ["Ga", "8h", 0.3651, 0.8651, 0], ["Si", "4a", 0, 0, 0.25]], "relaxed_in": "r²SCAN", "starting_structure": "a calculated one from the Alexandria database"}, "values": {"sites": {"V1": {"Vzz_1e21_V_per_m2": 3.84, "asymmetry": 0.0, "isotope": "51V", "quadrupole_coupling_size_MHz": 4.83, "highest_NQR_line_MHz": 1.04}, "V2": {"Vzz_1e21_V_per_m2": -2.53, "asymmetry": 0.92, "isotope": "51V", "quadrupole_coupling_size_MHz": 3.18, "highest_NQR_line_MHz": 0.62}, "Ga": {"Vzz_1e21_V_per_m2": -3.46, "asymmetry": 0.02, "Vzz_axis": "at right angles to c", "isotope": "69Ga", "quadrupole_coupling_size_MHz": 14.3, "highest_NQR_line_MHz": 7.16}, "Si": {"Vzz_1e21_V_per_m2": 1.19, "asymmetry": 0.0}}}, "ground_state": {"method": "r²SCAN", "program": "dft", "energy_above_hull_meV_per_atom": 67, "magnetic_order": "antiferromagnetic"}, "notes_on_the_results": {"notes": ["Among the atoms of Ga, Vzz lies along 2 different directions.", "By Löwdin's projections, Ga's p orbital along the axis of Vzz holds 0.93 electrons, and the two across it 0.88 each on average. These counts move charge from anions to cations, so they compare only between sites with like neighbours, and to about 0.03 electron. In our tests an imbalance of under 0.2 electron followed the gradient poorly.", "At V1, V2 and Si, a coarser mesh of k-points may change the gradient by up to a quarter, or by 0.04 × 10²¹ V/m² where it is small.", "Where the asymmetry is near 1, Vzz's sign and axis say little.", "The remaining notes are on the crystal's structure and ground state.", "Only some starts reach its moments, and DFT often gives such a metal moments that the real one lacks, so this one's may not be real."]}, "run_times": {"this_property": ["r²SCAN single point with electric field gradients, 2 runs (32 atoms, spin-polarised): 55 s (128 k-points) and 73 s (216 k-points) on 16 vCPUs (Intel Xeon).", "r²SCAN single point (32 atoms, 192 k-points, spin-polarised): 50 s on 16 vCPUs (AMD EPYC).", "Together these used 47 vCPU-minutes."]}}